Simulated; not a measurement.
{"formula": "MnPt7Sb2", "space_group": "I4/mmm", "property": "altermagnetism and spin splitting", "method": {"name": "r²SCAN", "program": "dft", "known_error": "Its classing of a given order agreed with a second analysis for all 137 antiferromagnets in our tests, so it is as sure as the calculated order and structure."}, "notes": ["The values leave out spin–orbit coupling.", "The remaining notes are on the crystal's structure and ground state.", "r²SCAN can give a metal moments that are too large, or that the real one lacks, and can choose the wrong order."], "caution": "The crystal's structure or ground state is in some doubt; see the notes after the results.", "values": {"is_altermagnet": false, "largest_spin_moment_within_a_sphere_μB": 4.14}, "structure": {"cell": {"a": 3.94, "c": 22.672}, "sites": [["Mn", "2a", 0, 0, 0], ["Pt", "2b", 0, 0, 0.5], ["Pt", "4d", 0, 0.5, 0.25], ["Pt", "8g", 0, 0.5, 0.0867], ["Sb", "4e", 0, 0, 0.3328]], "relaxed_in": "r²SCAN", "starting_structure": "a calculated one from the Alexandria database"}, "ground_state": {"method": "r²SCAN", "program": "dft", "energy_above_hull_meV_per_atom": 12, "magnetic_order": "antiferromagnetic", "kind_of_order_is_decided_in_this_method": false}, "notes_on_the_results": {"notes": ["In the calculated order, spins are parallel out to 11.14 Å, and opposed in all of the Mn–Mn pairs at 11.67 Å and in none at 11.82 Å. The real crystal's pattern can be another.", "It isn't an altermagnet, since a translation takes one spin's atoms to the other's, which makes the two spins' bands the same at every k-point. None of the orders that were searched is one.", "The remaining notes are on the crystal's structure and ground state.", "The magnetic order is undecided, since the lowest states are too close to rank with confidence."]}}